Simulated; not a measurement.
{"formula": "MnSn2I6", "space_group": "P-31m", "property": "Bader charges", "method": {"name": "r²SCAN+U+rVV10 (U = 1.7 eV on Mn), with Bader's analysis of the density", "program": "our DFT code", "known_error": "In our tests on over 100 crystals, our DFT code's and VASP's mean charges of an element differed by 0.01 e in the median, and by about 0.3 e at most, in perchlorates, where our DFT code's match a calculation with all the electrons."}, "notes": ["A Bader charge is not an oxidation state: in a salt it's usually smaller, and in an alloy it also counts how the atoms share the space.", "Our own script averages the atoms' charges, and gives any maximum of the density on a bond between two like atoms of a non-metal or metalloid to those atoms.", "The values leave out spin–orbit coupling.", "The remaining notes are on the crystal's structure and ground state.", "In our tests on five chlorides and bromides, the gap in r²SCAN with a U was up to 1.5 eV too narrow.", "With spin–orbit coupling a gap in r²SCAN+U+rVV10 is usually too narrow, so it needn't be nearer the real one than the gap without.", "r²SCAN+U+rVV10 can choose the wrong magnetic order, or give one to a crystal that really has none."], "caution": "The crystal's structure or ground state is in some doubt; see the notes after the results.", "structure": {"cell": {"a": 7.619, "c": 6.951}, "sites": [["Mn", "1a", 0, 0, 0], ["Sn", "2c", "1/3", "2/3", 0], ["I", "6k", 0.3101, 0, 0.2536]], "relaxed_in": "r²SCAN+U+rVV10 (U = 1.7 eV on Mn)", "starting_structure": "a calculated one from the Alexandria database"}, "values": {"mean_charges_e": {"Mn": 1.22, "Sn": 0.97, "I": -0.52}, "mean_basin_volumes_Å3": {"Mn": 14.0, "Sn": 24.9, "I": 47.2}}, "ground_state": {"method": "r²SCAN+U+rVV10", "program": "our DFT code", "energy_above_hull_meV_per_atom": 10, "magnetic_order": "antiferromagnetic"}, "notes_on_the_results": {"notes": ["The remaining notes are on the crystal's structure and ground state.", "The ground state's band edges weren't searched for again with spin–orbit coupling, so its gap with that may be too wide."]}, "run_times": {"this_property": ["Our DFT code, r²SCAN+U+rVV10 single point with Bader charges (18 atoms, 96 k-points, spin-polarised): 62 s on 16 vCPUs (AMD EPYC)."]}}